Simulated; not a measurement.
{"fragment": "AlH2I", "formula": "AlH2I", "face": "η₂-CuAl(001)", "about": "Part of a network of reactions for the thermal atomic layer deposition of CuAl on itself. The slab was cut from the crystal at rev-vdW-DF2's lattice (a = 12.064, b = 4.085, c = 6.914 Å), and is 11.3 Å thick, with its lowest 70% of atoms held and Al and Cu outermost. That cell is monoclinic, with β = 124.9°. In rev-vdW-DF2 it had the lowest surface energy of 43 endings of 6 low-index faces that aren't polar, each in its smallest cell, at chemical potentials midway between those of the film's equilibria with its two neighbouring solids. In rev-vdW-DF2's tests of this slab with Cl, CO and an adatom, a finer k-mesh than the energies' moved an energy of adsorption by up to 0.02 eV (1.6%), a wider cell (where the site was the same) by 0.01 eV (1.1%), and more held layers by 0.05 eV (3.6%), where the percentages are of those energies' mean size. The film is taken to be this form of the crystal, though it may grow in another, or be amorphous.", "method": "Plane-wave PAW DFT. rev-vdW-DF2 made the structures and vibrations, from starts that learned potentials proposed, and r²SCAN+rVV10, optB88-vdW and RPBE are single points on those structures. optB88-vdW is close kin to rev-vdW-DF2, so their agreement shows little, and RPBE has no dispersion, so it binds large fragments too weakly. A star marks what is adsorbed. Each fragment is alone in its cell on a clean face, where a film that grows is crowded and rough. Energies are electronic, with no zero-point energy unless they say so. The slab is Al60Cu55, with its lowest 80 atoms held, in a cell of 1.23 nm² by 27.5 Å, with a dipole correction. Its k-mesh is 2×2 shifted for structures and 3×3 shifted for energies, which are extrapolated from a Gaussian smearing of 0.2 eV. Each energy had a search for lower electronic states. rev-vdW-DF2's also tested for a magnet, and the other methods have spin only where it found one. Free molecules and solids were relaxed in rev-vdW-DF2 too, in cells and meshes of their own, and each method has one cutoff for them and the slab. Atoms count as bonded within 1.22 times the sum of their covalent radii plus 0.1 Å, and hollows of different stacking aren't told apart. Wavenumbers are with the slab held still, so by the reduced mass the stretch of a bond to one of its atoms is too low, by up to about half where that atom is much the lighter.", "search": "The learned potential PET-MAD relaxed 40 starts, which were made by docking it at random sites. It then tried 16 changes to the lowest. Another learned potential relaxed 96 more starts. DFT relaxed 5 of the proposed structures.", "known_errors": ["Against 9 binding energies of H, O and small molecules on Ru, Rh and Ir, derived from measurements, the mean absolute error was 0.33 eV (29% of the mean size) in rev-vdW-DF2, 0.49 (43%) in r²SCAN+rVV10, 0.33 (29%) in optB88-vdW and 0.29 (25%) in RPBE. In rev-vdW-DF2, all of them were too strong. RPBE's error is mostly that of NH₃ and two alkanes, which it binds too weakly or not at all. In rev-vdW-DF2, 7 differences between them of over 0.2 eV (0.61 on average) were 25% off, and 100% had the right sign. So rev-vdW-DF2 missed our pass mark (0.2 eV and 25%, with differences under 50% off and 85% right in sign). Trends between faces are barely tested. No measured case had a halogen, a precursor or a large ligand, or was on Mo or a compound.", "In all 26 whole reactions that were checked against tabulated enthalpies (of metal halides, carbonyls and RuO₄), all four methods put the way from the gaseous precursor to the film too far uphill, by a mean 1.6 to 1.9 eV a molecule (47% to 57% of the mean size). Their spread doesn't show this error, and how it's shared among the steps is unknown.", "A random 75 early fragments were searched again, about three times as hard and from another seed. In rev-vdW-DF2 that found a state over 0.1 eV lower (3% of a mean formation energy) in 6 of them, by at most 0.8 eV. The larger ones among them had had about 50 to 65 starts on PET-MAD, where later ones have 112."], "first_starts_that_became_something_else_on_PET-MAD": {"AlH2* + I*": 4, "AlHI* + H*": 2}, "adsorption_energy_eV": {"reaction": "AlH2I(g) → AlH2I*", "rev-vdW-DF2": -2.21, "r²SCAN+rVV10": -2.46, "optB88-vdW": -2.24, "RPBE": -1.69, "range": "0.77 eV, 36% of their mean size (0.25 eV without RPBE)", "signs": "agree"}, "formation_energy_eV": {"reaction": "Al(solid) + HI(g) + 0.5 H2(g) → AlH2I*", "rev-vdW-DF2": -2.27, "r²SCAN+rVV10": -2.45, "optB88-vdW": -2.48, "RPBE": -1.8, "range": "0.68 eV, 30% of their mean size (0.21 eV without RPBE)", "signs": "agree"}, "desorption": {"about": "Whole, by detailed balance with an ideal gas, assuming that every collision sticks with no barrier, on 15 sites a nm². It may react sooner. The adsorbate's atoms vibrate harmonically on a rigid slab, with imaginary modes and those under 50 cm⁻¹ raised to that, which understates the entropy of what is loosely bound.", "°C": [200, 300, 400], "rev-vdW-DF2_zero_point_change_on_adsorbing_eV": 0.07, "free_energy_of_adsorption_at_10_Pa_eV": {"rev-vdW-DF2": [-0.86, -0.59, -0.33], "r²SCAN+rVV10": [-1.11, -0.84, -0.58], "optB88-vdW": [-0.88, -0.62, -0.35], "RPBE": [-0.33, -0.06, 0.2]}, "log10_rate_constant_per_s": {"rev-vdW-DF2": [-5.4, -1.4, 1.3], "r²SCAN+rVV10": [-8.0, -3.6, -0.6], "optB88-vdW": [-5.6, -1.6, 1.1], "RPBE": [0.3, 3.2, 5.2], "range": [8.3, 6.8, 5.8], "range_without_RPBE": [2.6, 2.2, 1.9]}}, "in_rev-vdW-DF2": {"bonded": "Al to 3 Al and 2 Cu; H to 1 Al (×2)", "bonds_to_the_slab_Å": {"Al1–Cu(s)": [2.58, 2.95], "Al1–Al(s)": [2.7, 2.77, 3.02], "H2–Al(s)": [1.72], "H3–Al(s)": [1.75]}, "own_bonds_Å": {"Al1–H2": 1.76, "Al1–H3": 1.73, "Al1–I4": 2.52}, "bader_charge_e": -0.7, "bader_charges_e": {"Al1": 1.65, "H2": -0.84, "H3": -0.82, "I4": -0.7}, "work_function_eV": {"clean": 4.09, "with_it": 4.68}, "d_band_centre_of_the_bonded_atoms_when_clean_eV": -3.59, "largest_move_of_a_slab_atom_Å": 0.32, "wavenumbers_cm-1": "19 23 66 170 199 347 513 634 1057 1186 1333 1471", "poses_and_their_eV_above_it_on_the_structures_mesh": [["Al to 3 Al and 2 Cu; H to 1 Al (×2)", 0.0], ["Al to 3 Al and 2 Cu; H to 1 Al (×2); I to 1 Al", 0.04], ["Al to 1 Al and 1 Cu; H to 1 Al; I to 1 Al", 0.06], ["Al to 2 Al and 1 Cu; H to 1 Al (×2)", 0.21]], "structure_Å": "Al1 0.00 0.00 1.70; H2 -1.46 0.99 1.66; H3 0.94 1.46 1.63; I4 0.18 -0.79 4.09; Cu(s) 0.12 0.20 -1.24; Al(s) 1.33 2.17 0.09; Cu(s) -0.95 -1.68 -0.02; Al(s) 1.54 -1.56 0.00; Al(s) -2.08 0.61 0.09"}, "run_times": ["a search for a fragment's poses with the learned potential PET-MAD (119 atoms): 285 s on 16 vCPUs (Intel Xeon).", "relaxations with a learned potential, and not DFT (119 atoms): 11 s on one shared H100.", "rev-vdW-DF2 relaxation of a slab, 6 runs (115 to 119 atoms): 90 to 345 s each on 16 vCPUs (AMD EPYC, Intel Xeon).", "rev-vdW-DF2 single point on a slab, with a search for lower electronic states, 4 runs (115 to 119 atoms): 61 to 750 s each on 16 vCPUs (Intel Xeon).", "r²SCAN+rVV10 single point on a slab, with a search for lower electronic states, 2 runs (115 to 119 atoms): 171 to 203 s each on 16 vCPUs (AMD EPYC).", "optB88-vdW single point on a slab, with a search for lower electronic states, 2 runs (115 to 119 atoms): 126 to 266 s each on 16 vCPUs (Intel Xeon).", "RPBE single point on a slab, with a search for lower electronic states, 2 runs (115 to 119 atoms): 43 to 104 s each on 16 vCPUs (AMD EPYC, Intel Xeon).", "rev-vdW-DF2 force constants of an adsorbate by finite differences in the DFT code (119 atoms): 602 s on 16 vCPUs (Intel Xeon)."]}